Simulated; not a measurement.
{"material": "amorphous La₅₉Hf₄₁ oxynitride with 28% N", "family": "amorphous high-κ oxides", "design": {"base": "Hf", "second": "La", "second_percent": 59, "third": null, "third_percent": 0, "fourth": null, "fourth_percent": 0, "nitrogen": 28}, "nominal_atomic_percent": {"Hf": 16.43, "La": 23.64, "N": 16.78, "O": 43.15}, "method": "One cell of this glass, which learned potentials quenched from the melt and DFT then relaxed. One cell's values scatter about the glass's. Springs kept the hot anions from pairing. So fast a quench leaves more disorder than a real glass has, and the composition may really crystallise or unmix. VASP then calculated the cells in r²SCAN+rVV10 at one k-point, without spin. A learned potential proposes how the ions follow a strain or a field, and directions in which it slides are pinned. That can leave one cell's modulus a fifth too high. The moduli are Voigt's averages, an upper bound. Neighbours are counted within 1.32 times the cation's usual distance to its three nearest anions, and their means are over the cations. The mean bond length averages each kind of bond's median. The formation energy is from the elements' crystals and molecules, with no correction. The electrons' responses are plain r²SCAN's. The spectrum is of independent electrons on a finer mesh, with the empty bands raised by HSE06's shift. Tauc's line is fitted where α is 30,000 to 200,000 per cm, and no gap is given where it ends well below the cells' lowest transitions. The index is at 633 nm, from ε∞ in a finite field, with that spectrum's dispersion.", "check_against_measurements": {"summary": "Against measurements on dense films and bulk glasses of oxides and oxynitrides, this method's mean error, and its root-mean-square error in a change, were: density 1% low and 5% (45 cases); Young's modulus 18% low and 21% (29 cases); index 1% high and 3% (34 cases); dielectric constant κ 3% low and 37% (76 cases); Tauc gap 13% low and 23% (31 cases, and 1 with no value). Over amorphous materials of all sorts, they were 1% high and 2% for 50 bond lengths, and 1% high and 13% for 53 coordination numbers. No formation energy or thermal conductivity was compared.", "properties": {"density": {"bar": "met", "least_change_taken_as_resolved": "12%"}, "Young's modulus": {"bar": "missed, with an error in a change of 21% (23% among films), against a bar of 11% and 64% for predicting no change", "least_change_taken_as_resolved": "26%"}, "refractive index": {"bar": "missed, with an error in a change of 4.1% among films, against a bar of 3.5% and 19% for predicting no change", "least_change_taken_as_resolved": "7%"}, "dielectric constant κ": {"bar": "missed, with an error in a change of 37% (45% among films), against a bar of 15% and 90% for predicting no change", "least_change_taken_as_resolved": "57%"}, "Tauc gap": {"bar": "missed, with an error in a change of 23%, against a bar of 9% and 39% for predicting no change", "least_change_taken_as_resolved": "26%"}, "mean bond length": {"bar": "missed, with an error in a change of 2.7% among films, against a bar of 2% and 22% for predicting no change", "least_change_taken_as_resolved": "4%"}, "mean coordination number": {"bar": "missed, with an error in a change of 13% (15% among films), against a bar of 10% and 69% for predicting no change", "least_change_taken_as_resolved": "17%"}}}, "known_limit": "In the comparison with measurements, five of nine films with much La or Zr had a calculated κ of 1.6 to 1.8 times the measured one, though two of LaLuO₃ had a third too little. So a rise in κ that comes from adding either may not be real.", "atoms_in_the_cell": {"Hf": 16, "La": 24, "N": 16, "O": 44}, "density_g_per_cm3": 7.515, "youngs_modulus_gpa": 106.291, "mean_coordination": 6.1, "mean_bond_length_angstrom": 2.339, "formation_energy_ev_per_atom": -3.129, "static_dielectric_constant": 24.887, "refractive_index": 2.279, "tauc_gap_ev": 3.435, "bulk_modulus_gpa": 103.186, "shear_modulus_gpa": 40.01, "electronic_dielectric_constant": 4.928, "hse06_gap_between_levels_at_gamma_ev": 3.452, "failures": [], "structure_from_the_learned_potential": {"cubic_cell_side_angstrom": 11.638, "positions_angstrom": {"Hf": [[11.337, 7.597, 10.156], [0.512, 4.441, 10.508], [8.803, 8.752, 8.488], [10.183, 9.429, 1.547], [1.465, 6.445, 1.982], [6.274, 2.876, 7.362], [4.518, 5.161, 0.007], [10.785, 3.378, 1.968], [7.634, 9.256, 3.23], [5.401, 2.24, 10.834], [7.629, 6.22, 5.585], [2.979, 2.845, 7.693], [10.198, 6.417, 1.409], [11.527, 2.194, 8.147], [7.444, 11.409, 10.658], [10.479, 11.206, 10.523]], "La": [[0.572, 4.986, 4.944], [2.695, 2.761, 2.339], [1.796, 10.103, 2.11], [9.803, 5.348, 7.912], [4.663, 7.484, 2.593], [4.69, 11.448, 8.503], [5.649, 8.753, 6.645], [2.321, 6.173, 8.01], [10.517, 8.544, 4.925], [9.08, 3.143, 5.407], [2.078, 1.213, 10.849], [2.582, 8.751, 5.259], [4.316, 4.727, 4.918], [6.507, 3.538, 2.387], [8.408, 0.074, 7.316], [8.651, 0.679, 2.187], [5.02, 11.095, 1.574], [5.141, 0.534, 4.857], [0.29, 0.73, 5.086], [1.168, 10.318, 8.234], [5.944, 5.902, 8.811], [8.655, 2.899, 10.789], [7.502, 8.103, 0.069], [3.553, 8.269, 10.547]], "N": [[8.945, 0.702, 9.693], [8.705, 10.537, 0.372], [0.257, 0.618, 9.455], [7.25, 9.78, 9.303], [8.806, 7.801, 2.257], [4.104, 3.176, 0.456], [6.225, 9.017, 1.782], [9.621, 10.293, 3.342], [1.554, 3.39, 9.088], [0.391, 6.29, 0.075], [7.635, 4.46, 7.177], [10.597, 9.54, 9.32], [11.362, 5.346, 2.724], [7.01, 1.657, 0.475], [4.704, 2.679, 3.635], [10.318, 1.276, 6.56]], "O": [[2.787, 10.758, 9.751], [4.366, 7.535, 8.209], [5.617, 6.954, 10.911], [11.07, 3.847, 6.693], [3.845, 1.874, 9.382], [10.539, 3.599, 9.534], [9.469, 4.647, 0.756], [0.788, 3.325, 0.557], [6.143, 4.155, 10.51], [2.669, 0.548, 1.442], [2.375, 7.922, 3.073], [6.797, 11.256, 3.317], [5.604, 5.497, 1.741], [7.269, 1.826, 5.957], [6.782, 4.868, 4.435], [11.612, 10.604, 0.57], [3.428, 10.077, 6.976], [6.225, 10.946, 6.606], [5.324, 0.034, 10.856], [9.34, 7.03, 9.41], [4.709, 4.23, 7.55], [2.482, 5.086, 3.323], [4.535, 1.714, 6.805], [3.204, 6.492, 0.887], [1.526, 8.193, 9.369], [2.433, 4.311, 6.313], [6.562, 1.763, 8.96], [7.145, 8.051, 4.758], [0.301, 2.552, 3.495], [9.99, 7.994, 0.014], [4.474, 7.152, 5.127], [1.541, 1.537, 6.959], [10.087, 1.871, 0.735], [7.424, 7.283, 7.398], [3.519, 9.362, 0.926], [0.924, 7.11, 5.97], [9.038, 2.906, 3.105], [3.431, 5.649, 9.967], [0.175, 5.952, 9.014], [3.685, 10.503, 3.743], [0.015, 8.108, 2.209], [0.6, 10.082, 5.322], [9.567, 6.083, 5.493], [9.226, 9.448, 6.667]]}}, "structure_relaxed_by_dft": {"cubic_cell_side_angstrom": 11.629, "positions_angstrom": {"Hf": [[11.308, 7.598, 10.158], [0.518, 4.439, 10.502], [8.797, 8.759, 8.475], [10.169, 9.425, 1.514], [1.441, 6.445, 1.996], [6.274, 2.885, 7.342], [4.509, 5.163, 0.014], [10.775, 3.35, 1.939], [7.617, 9.253, 3.224], [5.394, 2.237, 10.808], [7.637, 6.201, 5.578], [2.984, 2.851, 7.697], [10.17, 6.4, 1.433], [11.526, 2.198, 8.142], [7.435, 11.397, 10.647], [10.485, 11.239, 10.536]], "La": [[0.558, 5.001, 4.959], [2.693, 2.788, 2.335], [1.752, 10.11, 2.244], [9.806, 5.348, 7.905], [4.627, 7.512, 2.58], [4.694, 11.425, 8.496], [5.697, 8.747, 6.625], [2.313, 6.181, 8.015], [10.535, 8.535, 4.85], [9.089, 3.137, 5.359], [2.095, 1.183, 10.873], [2.612, 8.719, 5.299], [4.316, 4.722, 4.921], [6.496, 3.525, 2.381], [8.418, 0.087, 7.309], [8.622, 0.671, 2.181], [4.986, 11.098, 1.576], [5.125, 0.509, 4.87], [0.35, 0.761, 5.078], [1.186, 10.32, 8.258], [5.917, 5.917, 8.807], [8.631, 2.912, 10.774], [7.487, 8.089, 0.073], [3.514, 8.279, 10.58]], "N": [[8.934, 0.7, 9.674], [8.706, 10.52, 0.349], [0.288, 0.618, 9.458], [7.212, 9.785, 9.256], [8.778, 7.78, 2.28], [4.104, 3.168, 0.443], [6.228, 9.025, 1.743], [9.577, 10.272, 3.303], [1.567, 3.383, 9.096], [0.385, 6.302, 0.088], [7.619, 4.481, 7.147], [10.581, 9.553, 9.349], [11.351, 5.31, 2.72], [7.014, 1.625, 0.454], [4.688, 2.658, 3.64], [10.344, 1.258, 6.546]], "O": [[2.797, 10.719, 9.768], [4.34, 7.557, 8.161], [5.586, 6.948, 10.906], [11.074, 3.838, 6.707], [3.844, 1.858, 9.381], [10.543, 3.577, 9.524], [9.485, 4.627, 0.731], [0.797, 3.314, 0.565], [6.162, 4.15, 10.521], [2.655, 0.548, 1.534], [2.346, 7.896, 3.124], [6.763, 11.266, 3.312], [5.589, 5.489, 1.746], [7.286, 1.839, 5.947], [6.804, 4.835, 4.435], [11.606, 10.595, 0.589], [3.382, 10.17, 6.956], [6.232, 10.932, 6.585], [5.3, 0.036, 10.849], [9.346, 7.045, 9.397], [4.706, 4.242, 7.577], [2.481, 5.082, 3.338], [4.554, 1.737, 6.806], [3.182, 6.462, 0.903], [1.501, 8.196, 9.357], [2.426, 4.322, 6.321], [6.587, 1.797, 8.95], [7.148, 8.048, 4.76], [0.256, 2.557, 3.511], [9.956, 7.966, 0.033], [4.491, 7.112, 5.109], [1.563, 1.531, 6.974], [10.095, 1.83, 0.706], [7.439, 7.275, 7.389], [3.465, 9.351, 0.972], [0.879, 7.156, 5.993], [9.015, 2.901, 3.064], [3.402, 5.649, 9.974], [0.171, 5.945, 9.033], [3.769, 10.403, 3.781], [11.613, 8.082, 2.233], [0.69, 10.078, 4.922], [9.576, 6.05, 5.479], [9.266, 9.44, 6.659]]}}, "run_times": ["melt and quench on the learned potential PET-MAD-S 1.6, 6 runs (97 to 102 atoms): 5,780 to 6,325 s each on 4 vCPUs (AMD EPYC, Intel Xeon).", "r²SCAN+rVV10 relaxation in VASP, 6 runs (97 to 102 atoms): 573 to 1,590 s each on 16 vCPUs (AMD EPYC, Intel Xeon).", "r²SCAN response to a field in VASP, 4 runs (100 to 102 atoms): 2,481 to 4,679 s each on 16 vCPUs (AMD EPYC, Intel Xeon).", "r²SCAN+rVV10 force constants in VASP, 4 runs (100 to 102 atoms): 1,026 to 3,025 s each on 16 vCPUs (AMD EPYC, Intel Xeon).", "r²SCAN+rVV10 elastic constants in VASP, 6 runs (97 to 102 atoms): 1,588 to 4,435 s each on 16 vCPUs (AMD EPYC, Intel Xeon).", "HSE06 levels in VASP, 4 runs (100 to 102 atoms): 417 to 640 s each on 16 vCPUs (AMD EPYC, Intel Xeon).", "r²SCAN optical spectrum in VASP, 4 runs (100 to 102 atoms): 782 to 1,052 s each on 16 vCPUs (AMD EPYC, Intel Xeon)."]}